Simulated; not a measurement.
{"property": "capture of carriers at a defect's level", "host": "4H-SiC", "formula": "SiC", "space_group": "P6_3mc", "defect": "F on a site of C next to P on a site of C", "symbol": "F_C–P_C", "level": "(+2/+1)", "lies_on": "the quasi-cubic site of C and the quasi-cubic site of C", "series": ["Capture at the levels of F_C–P_C in 4H-SiC", "Capture at the (+2/+1) level of F_C in 4H-SiC, alone and with a neighbouring defect", "Capture at the (+2/+1) level of P_C in 4H-SiC, alone and with a neighbouring defect"], "method": "Every value is calculated by DFT, and not measured, in our plane-wave PAW DFT code. Each is under its method's name: the screened hybrid HSE06; DD-r²SCAN, which is r²SCAN with a share of 1/ε∞ = 0.151 of unscreened exact exchange; the middle-range hybrid HISS; or plain r²SCAN, whose gap is too narrow. The cell has 160 sites, on r²SCAN's lattice, with a shifted 2×2×2 k-mesh and smooth cutoffs centred on 510 eV (HSE06 and HISS) and 570 eV (DD-r²SCAN and r²SCAN). Each charge's start came from a search of many sites, shapes and spins in r²SCAN and HSE06, on an earlier build. HSE06 relaxed those starts. To find two states that a downhill path joins, one charge's structure is then given the other charge and relaxed. Each method relaxed both states at those spins, and followed each along the line through the minima, with closed shells kept unpolarised. Lower electronic states were searched for at both minima's structures, and not at the other points. The points take a looser SCF tolerance than the default, which moved a test's energy by under 0.2 meV. Where the carrier leaves its orbital on the defect, the difference of the two curves is extended as a straight line. Levels have Kumagai and Oba's correction (Phys. Rev. B 89, 195205), and count from that method's own band edges. The ions beyond the cell are added, as a second vibration that a point charge displaces, to the relaxation energies, Huang–Rhys factors, light, barriers and cross-sections. Cross-sections follow Alkauskas, Yan and Van de Walle (Phys. Rev. B 90, 075202), on each method's anharmonic curves. All take HSE06's electron–phonon coupling with the bands within 26 meV of the edge, uncorrected for the cell's charge, and a point charge's Sommerfeld factor at HSE06's harmonic mean mass. That analysis is by our own code. There is no spin–orbit coupling, dispersion term, vibrational entropy or narrowing of the gap by vibrations.", "lab_check": {"result": "This kind missed most of the marks that were set before it was compared with measurements. Only its levels passed. The figures are HSE06's, mostly for Si, Ge and GaN, and no gate oxide or silicon nitride was checked.", "levels": "Passed in HSE06 and DD-r²SCAN, and missed in the other two. 55 of 57 were found, and missed by 0.13 eV on average (10% of the gap), and by up to 0.67. DD-r²SCAN's missed by 0.13, HISS's by 0.18 and r²SCAN's by 0.28. Differences within a host missed by 0.14 eV, which is 90% of their mean size, though those over 0.2 eV had the right sign in 93% of pairs. The only three in oxides (Ga₂O₃ and ZnO) were all about 0.4 eV too shallow (34 to 71% of their depth). HSE06's gaps of GaN and AlN are 8% too narrow, and the other hybrids' 5 to 16% too wide. Oxides' gaps may be further off.", "relaxation_energies": "Missed. 20 were too large by 0.17 eV on average (53% of the measured mean), as an offset and not a factor, and the other hybrids' were larger still. In GaN about 0.07 eV of that comes from how the measured ones are defined. Changes within a host were good to 28%, and those over 0.1 eV had the right sign in 96% of pairs. Ten phonon energies were 37% too low, largely as they leave out the ions beyond the cell.", "light": "Missed. All 16 energies were too low, by 0.45 eV on average (17%; DD-r²SCAN's missed by 12% and HISS's by 11%) and by up to 1.3 in ZnO, though changes over 0.2 eV within a host all had the right sign. Ten widths in GaN were within 11% on average, but their order was unreliable.", "cross_sections": "Missed badly. 30 of 44 got a value. The 16 that release under three times their relaxation energy were off by a median factor of 10, and by up to 10⁵. The other 14 were off by a median factor of about 6,000, and by up to 10¹⁰ or more, nearly all too low, as were all 7 at attractive centres.", "barriers": "Missed. The cross-sections' own had a value for only 11, which missed by 0.02 eV on average, or as much as their size. Of the 16 classical barriers on the curves, 8 were under 0.1 eV, and the rest were 0.12 to 2.3 eV. So a high barrier or a small cross-section here doesn't show that the real capture is slow."}, "known_error": "A random sample, of 69 levels of 25 defects, was repeated in HSE06 in a cell about twice as large, at one k-point. In gaps over 2 eV the levels moved by 0.3% of the gap on average, the relaxation energies by 1.5% of their mean and the barriers by 5% of theirs. In narrower gaps those were 1.3%, 7% and 27%, the last mostly in a few cases. Cross-sections typically moved under twofold, but at worst by over 10⁵ (in Ge). By the later, fuller set of those repeats, about one in nine distances between the minima, and one in seven Huang–Rhys factors, moved by 10% or more. Searching 26 crossings in all coordinates changed their barriers by about 20% of their mean, and lowered 5 by over 0.1 eV. In a small cell, VASP's HSE06 repeated 172 sums of the two relaxation energies to 0.3% of their mean in the wider gaps, and to 0.5% in the narrower. In one more it ended in another electronic state, and was 55% higher. A barrier that rests on an extended curve is rough. Searching 61 defects again, with three times the random moves, found a lower state at 7 of their 183 stable charges (4%).", "definitions": "Q is the mass-weighted distance along the straight line from the higher charge's minimum (x = 0) to the lower's (x = 1). A charge's relaxation energy is its energy at the other's structure above its own minimum. Its phonon energy is from the cell's curvature along Q about that minimum, and its Huang–Rhys factor counts the phonons in its relaxation. A barrier on the curves is the least classical energy at which the two states meet, with the carrier at its band's edge. Tunnelling or a crossing off the line can make a real activation energy far lower, and a repulsive centre's field adds to it. Marcus's is (released − λ)²/4λ, for the mean relaxation energy λ, where the two are within twofold. A capture is inverted if it releases more than the final charge's relaxation energy. Light's energies are vertical ones, between the level and that band's edge. They're given where they lie in the gap and both charges keep the carrier on the defect, and don't show that it glows. A width is at half height, for a Gaussian. It takes one vibration along the line for all those in the cell, and so is narrower than they would give wherever soft and stiff ones both take part. A cross-section is for direct capture by many phonons alone, into one final structure, and is the coefficient over √(3kT/m), with the density-of-states mass. It leaves out capture through excited or hydrogen-like states, other vibrations, Auger capture and light, so a real one can be far larger. The carrier is taken to be in its band, though many oxides trap holes by themselves. A host's atom between the sites, with an empty site beside it, has sometimes just swung aside by about 1 Å, with its bonds whole. A small v is a vacancy.", "notes_with_values_in_HSE06_unless_they_name_another_method": ["Some of these results are doubtful; see the notes after them."], "band_gap_eV": {"HSE06": 3.14, "DD-r²SCAN": 3.5, "HISS": 3.68, "r²SCAN": 2.61}, "level_above_valence_band_eV": {"HSE06": 2.38, "DD-r²SCAN": 2.49, "HISS": 2.76, "r²SCAN": 1.94}, "distance_between_the_minima_u½Å": {"HSE06": 2.68, "DD-r²SCAN": 2.77, "HISS": 2.76, "r²SCAN": 2.66}, "longest_move_of_an_atom_Å": {"HSE06": 0.44, "DD-r²SCAN": 0.45, "HISS": 0.46, "r²SCAN": 0.43}, "part_of_each_relaxation_energy_from_ions_beyond_the_cell_eV": 0.09, "states": [{"charge": 2, "net_spin_μB": 0, "structure_in_HSE06": "One F lies 0.85 Å from a 4-fold site of C, with 2 Si at 1.79 to 1.82 Å. One P lies on a 4-fold site of C, with 4 Si at 2.17 to 2.23 Å. Those two atoms are 2.98 Å apart. Of the host's other atoms, these have drawn together: Si–Si from 3.08 to 2.57 Å.", "relaxation_energy_eV": {"HSE06": 0.82, "DD-r²SCAN": 0.9, "HISS": 0.95, "r²SCAN": 0.8}, "phonon_energy_meV": {"HSE06": 38, "DD-r²SCAN": 39, "HISS": 40, "r²SCAN": 38}, "Huang_Rhys_factor": {"HSE06": 20.0, "DD-r²SCAN": 21.0, "HISS": 22.0, "r²SCAN": 20.0}}, {"charge": 1, "net_spin_μB": 1, "structure_in_HSE06": "One F lies 0.82 Å from a 4-fold site of C, with 1 Si at 1.62 Å. One P lies on a 4-fold site of C, with 4 Si at 2.16 to 2.24 Å. Those two atoms are 2.97 Å apart. Of the host's other atoms, these have drawn together: Si–Si from 3.08 to 2.48 Å.", "relaxation_is_a_rough_one_from_an_extended_curve_in": "HSE06, DD-r²SCAN, HISS and r²SCAN", "relaxation_energy_eV": {"HSE06": 0.66, "DD-r²SCAN": 0.79, "HISS": 0.84, "r²SCAN": 0.63}, "phonon_energy_meV": {"HSE06": 32, "DD-r²SCAN": 33, "HISS": 35, "r²SCAN": 31}, "Huang_Rhys_factor": {"HSE06": 19.0, "DD-r²SCAN": 22.0, "HISS": 22.0, "r²SCAN": 18.0}}], "electron_capture": {"reaction": "F_C–P_C(+2) + e⁻ → F_C–P_C(+1)", "centre": "attractive", "energy_released_eV": {"HSE06": 0.77, "DD-r²SCAN": 1.01, "HISS": 0.92, "r²SCAN": 0.67}, "barrier_rests_on_an_extended_curve_in": "HSE06, DD-r²SCAN, HISS and r²SCAN", "barrier_on_the_curves_eV": {"HSE06": 0.01, "DD-r²SCAN": "0.0 to 0.1, by where the extension begins", "HISS": 0.0, "r²SCAN": 0.0}, "Marcus's_barrier_eV": {"HSE06": 0.0, "DD-r²SCAN": 0.01, "HISS": 0.0, "r²SCAN": 0.0}, "absorbed_light_that_frees_the_carrier_eV": {"HSE06": 1.58, "DD-r²SCAN": 1.91, "HISS": 1.87, "r²SCAN": 1.47}, "doubts_on_the_cross_section": "A value over 1.2e-13 cm² passes what s-wave scattering allows at 300 K, so it only shows that the capture is very fast.", "direct_multiphonon_cross_section_at_300_K_cm²": {"HSE06": 1.7e-12, "HISS": 1.8e-12, "r²SCAN": 2.1e-12}, "its_range_among_the_hybrids_in_decades": 0.0, "in_HSE06": {"coupling_eV_per_u½Å": 0.092, "coupling_taken_at": "F_C–P_C(+1)", "Sommerfeld_factor_at_300_K": 19.0, "coefficient_at_300_K_cm³_per_s": 3.4e-05, "cross_section_cm²": {"150 K": 3.5e-12, "450 K": 1.1e-12}, "its_activation_energy_near_300_K_eV": -0.03}}, "hole_capture": {"reaction": "F_C–P_C(+1) + h⁺ → F_C–P_C(+2)", "centre": "repulsive", "energy_released_eV": {"HSE06": 2.38, "DD-r²SCAN": 2.49, "HISS": 2.76, "r²SCAN": 1.94}, "barrier_on_the_curves_eV": {"DD-r²SCAN": "over 2.5", "HISS": "over 2.5"}, "Marcus's_barrier_eV": {"HSE06": 0.9, "DD-r²SCAN": 0.8, "HISS": 0.97, "r²SCAN": 0.52}, "emitted_light_eV": {"HSE06": 1.56, "DD-r²SCAN": 1.6, "HISS": 1.81, "r²SCAN": 1.14}, "its_width_at_0_K_eV": {"HSE06": 0.37, "DD-r²SCAN": 0.38, "HISS": 0.39, "r²SCAN": 0.37}, "direct_multiphonon_cross_section_at_300_K_cm²": {"HSE06": "under 1e-24", "DD-r²SCAN": "under 1e-24", "HISS": "under 1e-24", "r²SCAN": 3.6e-23}, "in_HSE06": {"coupling_eV_per_u½Å": 0.065, "coupling_taken_at": "F_C–P_C(+1)", "Sommerfeld_factor_at_300_K": 0.0028}}, "agreement_between_methods": {"the_level_lies": {"in the gap's upper half": "HSE06, DD-r²SCAN, HISS and r²SCAN"}, "the_lower_barrier_on_the_curves_is": {"the electron's": "HSE06, HISS and r²SCAN"}, "the_electron's_capture_is": {"inverted": "HSE06, DD-r²SCAN, HISS and r²SCAN"}, "the_hole's_capture_is": {"inverted": "HSE06, DD-r²SCAN, HISS and r²SCAN"}, "range_of_λ_among_the_hybrids_as_percent_of_its_mean": 19}, "atoms_in_HSE06": {"orbital_that_takes_the_carrier": "By Löwdin's projections at x = 0.5 and one k-point, which can make like atoms differ, it has 39% on Si1 (mostly p) and 5% on Si6 (mostly p), and 13% on the half of the atoms that is furthest from the defect.", "bonds_and_near_distances_that_change_most_Å_from_+2_to_+1": ["Si1–F1 1.795 → 2.227", "Si2–F1 1.819 → 1.618", "Si7–Si6 2.574 → 2.480", "Si9–C2 1.921 → 1.865", "Si8–C2 1.918 → 1.863", "C1–Si1 1.818 → 1.872"], "columns": "atom | place at x = 0, in Å from the defect's middle | move to x = 1, in Å | moments at x = 0 and 1, in μB | Bader charges likewise", "nearest_atoms": ["F1 | 0.40 1.41 -0.26 | 0.32 -0.17 -0.25 | 0.00 0.05 | -0.99 -0.96", "P1 | -0.40 -1.41 0.26 | 0.01 0.01 0.00 | 0.00 0.02 | -2.03 -2.04", "Si1 | -0.79 2.11 0.90 | 0.10 -0.07 0.14 | 0.00 0.34 | 2.92 2.34", "Si2 | 0.93 1.13 -1.97 | 0.04 -0.02 -0.12 | 0.00 0.01 | 2.94 3.00", "Si3 | -2.27 -0.57 0.96 | 0.01 0.00 0.01 | 0.00 0.01 | 2.80 2.79", "Si4 | -0.53 -1.57 -1.91 | 0.00 0.01 0.00 | 0.00 0.00 | 2.83 2.82", "Si5 | -0.51 -3.51 0.95 | 0.00 0.01 -0.01 | 0.00 0.00 | 2.79 2.78", "Si6 | 1.45 -0.45 1.07 | -0.03 0.07 0.02 | 0.00 0.08 | 1.95 1.90", "Si7 | 2.65 1.82 0.99 | -0.06 -0.02 0.02 | 0.00 0.05 | 2.27 2.27", "C1 | -0.58 3.79 0.23 | 0.03 -0.06 0.01 | 0.00 0.02 | -2.87 -2.85", "C2 | -0.52 1.96 2.73 | -0.06 0.04 0.16 | 0.00 0.06 | -2.82 -2.87", "Si8 | -2.09 1.09 3.42 | -0.03 0.01 0.05 | 0.00 0.02 | 2.86 2.88", "Si9 | -0.53 3.76 3.40 | -0.02 0.02 0.05 | 0.00 0.02 | 2.86 2.87"]}, "curves_in_HSE06": {"columns": "x | Q in u½Å | the cell's energy in eV above its own minimum, of F_C–P_C(+2) | of F_C–P_C(+1). Brackets mark a point that the curve leaves out, as one charge's electrons are changing their state there or before it, and a dash one that wasn't obtained.", "points": ["-0.99 | -2.65 | 2.676 | –", "-0.80 | -2.14 | 1.465 | –", "-0.59 | -1.57 | 0.652 | (1.049)", "-0.38 | -1.03 | 0.236 | (0.666)", "0.00 | 0.00 | 0.000 | (0.373)", "0.25 | 0.67 | 0.064 | (0.277)", "0.50 | 1.34 | 0.224 | 0.161", "0.75 | 2.01 | 0.448 | 0.049", "1.00 | 2.68 | 0.730 | 0.000", "1.44 | 3.86 | 1.400 | 0.196", "1.76 | 4.71 | 2.071 | 0.614", "2.13 | 5.70 | 3.094 | 1.402", "2.52 | 6.74 | 4.496 | 2.594"]}, "host_crystal": {"primitive_cell_Å": ["3.0779 0.0000 0.0000", "-1.5390 2.6655 0.0000", "0.0000 0.0000 10.0772"], "supercell_matrix": [[0, 4, 0], [2, -1, -1], [-5, -2, 0]], "nearest_image_Å": 12.3, "means_over_directions_in_r²SCAN": {"optical_permittivity": 6.64, "static_permittivity": 10.0, "mean_longitudinal_optical_phonon_meV": 121}, "masses_of_one_band_and_valley_in_HSE06": {"electron": {"density_of_states": 0.35, "harmonic_mean": 0.34}, "hole": {"density_of_states": 1.6, "harmonic_mean": 0.68}}}, "notes_on_the_results": {"notes_with_values_in_HSE06_unless_they_name_another_method": ["In HSE06, DD-r²SCAN and HISS the curves leave out one or more points at or between the minima, from where the energy or slope breaks from their trend, so barriers beyond that are less sure.", "In DD-r²SCAN and HISS the bound on the hole's barrier holds only on this straight line. Two parabolas with the mean relaxation energy would cross at under half that height, so a bent path may be far lower."]}, "run_times": ["HSE06 relaxation and search for lower electronic states in our DFT code, 3 runs (160 atoms): 27 to 33 s each on one H100.", "HSE06 in our DFT code: both charges' relaxations, the points of both curves, and the searches for lower electronic states (160 atoms): 188 s on one H100.", "HSE06 relaxation of the perfect supercell, and band edges in the primitive cell, in our DFT code (160 atoms): 17 s on one H200.", "HSE06 electron–phonon couplings with the band edges in our DFT code (160 atoms): 173 s on one H100.", "DD-r²SCAN in our DFT code: both charges' relaxations, the points of both curves, and the searches for lower electronic states (160 atoms): 291 s on one H100.", "DD-r²SCAN relaxation of the perfect supercell, and band edges in the primitive cell, in our DFT code (160 atoms): 17 s on one H200.", "HISS in our DFT code: both charges' relaxations, the points of both curves, and the searches for lower electronic states (160 atoms): 251 s on one H100.", "HISS relaxation of the perfect supercell, and band edges in the primitive cell, in our DFT code (160 atoms): 24 s on one H200.", "r²SCAN in our DFT code: both charges' relaxations, the points of both curves, and the searches for lower electronic states (160 atoms): 1,327 s on 32 vCPUs (Intel Xeon 6975P-C).", "r²SCAN relaxation of the perfect supercell, and band edges in the primitive cell, in our DFT code (160 atoms): 28 s on 32 vCPUs (AMD EPYC)."]}